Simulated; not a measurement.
{"title": "A matched pair for the selective deposition of HfO₂: Hf(NMe₂)₄, with pyridine as the inhibitor, on W(110) and on ZrO₂", "precursor": "Hf(NMe₂)₄ [tetrakis(dimethylamido)hafnium]", "inhibitor": "pyridine", "co-reactant": "H₂O [water]", "series": ["Selective deposition: Hf(NMe₂)₄ [tetrakis(dimethylamido)hafnium], after each inhibitor, on two surfaces. The first is bare W(110), and the second is hydroxylated monoclinic ZrO₂(-111), with 4.5 bridging OH per nm²", "Selective deposition: Hf(NMe₂)₄ [tetrakis(dimethylamido)hafnium], after pyridine, on two surfaces. The first is bare W(110), and the second is each member in turn"], "method": "Plane-wave PAW DFT, on periodic slabs. Learned potentials quenched any glass and proposed the poses and paths, and r²SCAN+rVV10 refined the lowest, so it gives the structures, bond lengths and charges. The other functionals' energies are single points on those structures, with hybrids only where the slab has a gap. A lower pose or path may exist, and only a few sorts of first reaction were searched. On a layer those were up to three sorts at what is left of the surface, and one attack on the inhibitor.", "known_errors": "Such calculations failed our test of whether they predict a measured selectivity. A kinetic rule, which we fixed beforehand, turned their energies into a call of growth on one surface, on the other, or with no selectivity. It was right for 22 of 50 published cases (44%), where always saying “no selectivity” is right for 25. Of the 25 selective cases it got 6 and had 3 backwards, and it called 9 of the other 25 selective. Where all the functionals agreed it was right for 19 of 38. On 24 further cases it got 11, as does that same guess. This tests the slabs, the energies and that rule together, and says nothing of any one energy's accuracy. The simpler comparisons of rates that are given here weren't tested themselves, and neither they nor the methods' agreement should be read as a forecast of whether or where a film grows. Each surface is one small, ideal patch, which is taken to stay as it is. A rate is that of the most reactive site that was found, however scarce, so a face with few such sites can seem as reactive as one with many. Steps, grain boundaries, dirt, later reactions, the precursor's decomposition in the gas and the growth of nuclei are left out, so a ratio of first steps' rates isn't a film's selectivity. This method's transition states missed our check against measurements: r²SCAN+rVV10 put 18 of 19, mostly of small molecules on silicon and metals, lower against the gas than experiments do, and was off by 0.38 eV on average (76% of their mean size, or 3.7 decades in a rate at 250 °C), and rev-vdW-DF2 by 0.30 eV (59%). A second check judged r²SCAN+rVV10's mean errors by pass marks that we fixed beforehand. Its measurements are mostly of small molecules, and its desorptions mostly of weakly bound ones, near 200 K. The 55 free-energy barriers to desorption from metals were 22% off, mostly too high, which passes, but is no better than guessing one value for all (rev-vdW-DF2 was 30% off, mostly too low, and misses). Without Au and Ag r²SCAN+rVV10's error is 32%, which would miss. The 31 on bare oxides and graphite were 18% off, which passes (rev-vdW-DF2 was 29% off, and misses). The 20 prefactors of desorption were 1.5 decades off, mostly too high, which only just passes, but is no better than guessing one value for all. The 16 free-energy barriers to a first reaction on metals were 26% off, mostly too low, which misses (rev-vdW-DF2 was 26% off, mostly too low, and misses). The 14 free-energy barriers to a layer's decomposition on metals were 51% off, mostly too high, which misses, and is no better than guessing one value for all (rev-vdW-DF2 was 50% off, and misses). The worst was four times too high, in a perfect layer that left its fragments no free site, and 3 more layers gave no value. The 10 chances that a precursor reacts at a collision were 4.2 decades off, too high in 8, which misses, and is no better than guessing one value for all (rev-vdW-DF2 was 4.0 decades off, too high in 8, and misses). About half of those references are our estimates from the dose that saturates a face, whereas the calculation is for its best site. The 12 chances that H₂ or CH₄ reacts at a collision with a metal were 1.6 decades off, too high in 12, which passes (rev-vdW-DF2 was 1.0 decades off, too high in 10, and passes). The 43 full layers' densities were 27% off, which misses. On metals the outcome was right for 42 of 43 molecules that react on heating, and 18 of 27 that leave whole, which misses. Another 5 of its slowest cases hadn't ended. No rate was checked for a precursor of Mo, Ru or Hf, on a native oxide, or for any precursor on a layer.", "definitions": "Energies are electronic ones, in eV, with no zero-point term. A binding energy, a top and a reaction energy count from the surface and the molecule apart, and are negative where they lie lower. A reaction's top is its highest saddle, or what stands in for one, and its products may lie higher still. Its barrier is that top above the whole molecule's bound state, as it's given. No barrier was searched between that state and the gas or a path's start, so the desorption barrier is taken as the binding's size. A reaction's values are those of the site where its path was followed, and its product may lie lower at another. A table of the fastest reaction's rates takes each method's own fastest at each temperature. But on a layer each reaction's way in from the gas was followed too, and gives the top where it's the harder step. A layer's loss counts from the intact layer, with any co-reactant apart. It's that of one of the better-held molecules, so a weaker one may go sooner, and the last ones later. A method that has no value for it is given r²SCAN+rVV10's in the fates. Those and the uptakes are a freshly dosed layer's, before any co-reactant. A star marks what is bound to the surface, and ·H a molecule or ligand that has taken up a hydrogen.", "rates": {"about": "Rates are by transition-state theory, from each named method's energies on r²SCAN+rVV10's structures, with a value for each temperature. The spread is the range of the methods' logarithms. rev-vdW-DF2 and optB88-vdW are close kin, so their agreement shows little. Gases are ideal, with their translation, rigid rotation, symmetry number and spin. Calculated vibrations are r²SCAN+rVV10's harmonic ones, of the whole molecule and of the surface's light atoms that it engages. A small imaginary one counts as real, and any under 50 cm⁻¹ is raised to that. Estimated vibrations come from a rule of ours, which turns a gas's rigid motions into soft vibrations and is fitted to calculated ones, so their prefactors are only typical ones. On 919 calculated states, most of them outside that fit, it misses the free energy's thermal part by 12% on average (about 13-fold in a rate at 280 °C), and by far more with bulky ligands, so it's shifted to match a like calculated state where there is one. For a bulky precursor that is bonded or reacting on an insulator's layer, that shift instead comes from fits of ours to how tightly its structure is held, made on about 4,000 calculated states. With each face left out in turn, they miss those states' thermal part by 5% on average (about threefold in a rate at 250 °C). They're less sure in the most crowded states, and at a top that is no saddle. On a conductor's layer the same fits are used, and are less sure, since they were made on insulators. They're corrected there by half of their mean miss on the clean face, for that precursor or else for others. Every site is taken to cover 0.2 nm², to match the calculated one, to ignore its neighbours and to trap each molecule that strikes it while it's empty. Desorption follows from that by detailed balance. “At once” marks a constant over kT/h, about 10¹³ s⁻¹, where this theory fails and no spread is given. A reaction's rate is how fast an unreacted site is converted for good, if that were its only reaction. A product can fall back until its by-product leaves, or until a further step uses it up, which is assumed to take a second. Only the time that a site spends unreacted is counted, so a rate can exceed that step's. A layer's group that leaves as a molecule counts as lost only once it's in the gas. An H atom that splits off an arriving molecule on a metal is assumed not to return. The rate includes the wait for a molecule, so it can't exceed the collisions, and methods that all reach that limit may still differ on the barrier. Tunnelling, other conformers and a weakly bound molecule's free gliding are left out, so the spread isn't the whole error. These are single steps on an ideal face, and not rates of growth.", "celsius": [150, 250, 350], "pressures_Pa": {"inhibitor": 100, "co-reactant": 100}}, "surfaces": {"W(110)": {"is": "bare W(110)", "work_function_eV": {"r²SCAN+rVV10": 4.99}}, "ZrO₂": {"is": "hydroxylated monoclinic ZrO₂(-111), with 4.5 bridging OH per nm²", "note": "Every OH bridges two Zr, whereas half of those on the like face of HfO₂ are terminal, so the two differ in their sites as well as their cation.", "slab's_band_edges_from_the_vacuum_eV": {"r²SCAN+rVV10": {"highest_filled": -6.52, "lowest_empty": -2.09}, "HSE06-D3(BJ)": {"highest_filled": -7.22, "lowest_empty": -1.67}}}}, "precursor_on_the_clean_surfaces": {"W(110)": {"cell": "1.13 nm², 64 atoms before the gas, 3×3 k-points and 510 eV", "whole_molecule": {"held_by": "3 bonds between its Hf and the face's W and 3 bonds between its N and the face's W", "shortest_distances_Å": {"its Hf to the face's W": 2.97, "its N to the face's W": 2.3}, "its_most_stretched_bond": "Hf–N, by 7%", "bader_charge_of_the_bound_molecule_e": -0.37, "binding_energy_eV": {"r²SCAN+rVV10": -4.02, "rev-vdW-DF2": -3.41, "optB88-vdW": -3.36, "spread": "0.66 eV (16%)"}, "vibrations": "calculated", "desorption": {"log10_prefactor_per_second_at_250_C": 23.8, "log10_rate_constant_per_second": {"r²SCAN+rVV10": [-23.7, -14.6, -8.5], "rev-vdW-DF2": [-16.6, -8.8, -3.6], "optB88-vdW": [-15.9, -8.3, -3.2], "spread": [7.8, 6.3, 5.3]}}}, "fastest_reaction_by_r²SCAN+rVV10_at_250_C": {"equation": "Hf(NMe₂)₄ → C₈H₂₃HfN₄* + H*, by C–H scission", "sort": "scission of one of its C–H bonds", "lengths_at_its_top_Å": {"C–H, parting": 1.48}, "bader_charge_of_the_gas's_atoms_at_its_end_e": -1.24, "barrier_eV": {"r²SCAN+rVV10": 0.4, "rev-vdW-DF2": 0.37, "optB88-vdW": 0.44, "spread": "0.07 eV (18%)"}, "top_eV": {"r²SCAN+rVV10": -3.62, "rev-vdW-DF2": -3.04, "optB88-vdW": -2.92, "spread": "0.70 eV (19%)"}, "vibrations": "calculated", "log10_prefactor_per_second_at_250_C": 13.2}, "log10_rate_of_the_fastest_reaction_per_site_per_second": {"r²SCAN+rVV10": [4.1, 4.1, 4.0], "rev-vdW-DF2": [4.1, 4.1, 4.0], "optB88-vdW": [4.1, 4.1, 4.0], "spread": [0.0, 0.0, 0.0]}, "other_reactions": [{"equation": "Hf(NMe₂)₄ → Hf(NMe₂)₃* + NMe₂*", "doubts": ["Some of these results are doubtful; see the notes after them."], "r²SCAN+rVV10": {"top_eV": -3.58}, "notes_on_the_results": {"doubts": ["At 250 °C its product mostly falls back.", "One of its bonds parts where no saddle was located, so its saddle is that of another stage."]}}]}, "ZrO₂": {"cell": "1.33 nm², 126 atoms before the gas, 1×1 k-points and 540 eV", "doubts": ["Some of these results are doubtful; see the notes after them."], "whole_molecule": {"held_by": "2 bonds between its Hf and the face's O, 2 bonds between its N and the face's Zr and 1 hydrogen bond between its N and the face's H", "shortest_distances_Å": {"its Hf to the face's O": 2.16, "its N to the face's Zr": 2.42, "its N to the face's H": 1.93}, "its_most_stretched_bond": "Hf–N, by 14%", "bader_charge_of_the_bound_molecule_e": 0.07, "binding_energy_eV": {"r²SCAN+rVV10": -2.99, "rev-vdW-DF2": -2.35, "optB88-vdW": -2.74, "HSE06-D3(BJ)": -3.18, "ωB97M-V": -3.26, "spread": "0.91 eV (30%)"}, "vibrations": "calculated", "desorption": {"log10_prefactor_per_second_at_250_C": 25.3, "log10_rate_constant_per_second": {"r²SCAN+rVV10": [-8.6, -2.1, 2.3], "rev-vdW-DF2": [-1.0, 4.0, 7.4], "optB88-vdW": [-5.6, 0.3, 4.3], "HSE06-D3(BJ)": [-10.9, -3.9, 0.7], "ωB97M-V": [-11.8, -4.7, 0.1], "spread": [10.8, 8.7, 7.3]}}}, "fastest_reaction_by_r²SCAN+rVV10_at_250_C": {"equation": "O–H* + Hf(NMe₂)₄ → O–Hf(NMe₂)₃* + HNMe₂", "doubts": ["Its top is the highest structure on the lowest way through all that DFT's search calculated, and may be no true saddle.", "Some of these results are doubtful; see the notes after them."], "sort": "exchange of its NMe₂ with the face's O–H", "lengths_at_its_top_Å": {"O–H, parting": 1.19, "H–N, forming": 1.36, "Hf–O, forming": 2.13}, "barrier_eV": {"rev-vdW-DF2": 0.12, "optB88-vdW": 0.14, "HSE06-D3(BJ)": 0.16, "ωB97M-V": 0.25}, "top_eV": {"r²SCAN+rVV10": -2.84, "rev-vdW-DF2": -2.23, "optB88-vdW": -2.6, "HSE06-D3(BJ)": -3.02, "ωB97M-V": -3.0, "spread": "0.79 eV (28%)"}, "reaction_energy_with_the_by_product_in_the_gas_eV": {"r²SCAN+rVV10": -3.19, "rev-vdW-DF2": -2.72, "optB88-vdW": -2.97, "HSE06-D3(BJ)": -3.5, "ωB97M-V": -3.37, "spread": "0.78 eV (24%)"}, "desorption_barrier_of_the_by_product_eV": {"r²SCAN+rVV10": 0.72, "rev-vdW-DF2": 0.64, "optB88-vdW": 0.77, "HSE06-D3(BJ)": 0.72, "ωB97M-V": 0.7, "spread": "0.13 eV (18%)"}, "vibrations": "calculated", "log10_prefactor_per_second_at_250_C": 12.8, "notes_on_the_results": {"doubts": ["An approximate top stands in for its transition state, so its rate is rough."]}}, "log10_rate_of_the_fastest_reaction_per_site_per_second": {"r²SCAN+rVV10": [4.1, 4.1, 4.0], "rev-vdW-DF2": [4.1, 4.1, 4.0], "optB88-vdW": [4.1, 4.1, 4.0], "HSE06-D3(BJ)": [4.1, 4.1, 4.0], "ωB97M-V": [4.1, 4.1, 4.0], "spread": [0.0, 0.0, 0.0]}, "other_reactions": [{"equation": "Hf(NMe₂)₄ → Hf(NMe₂)₃* + NMe₂*", "r²SCAN+rVV10": {"top_eV": -1.68}, "notes_on_the_results": {"doubts": ["At 250 °C its product mostly falls back."]}}], "notes_on_the_results": {"doubts": ["The face has rearranged under the bound molecule, in that 1 of its Zr–O bonds parted. The binding includes that, and no barrier to it was searched for."]}}}, "inhibitor_on_the_clean_surfaces": {"W(110)": {"cell": "1.13 nm², 64 atoms before the gas, 3×3 k-points and 510 eV", "whole_molecule": {"held_by": "1 bond between its N and the face's W and 9 bonds between its C and the face's W", "shortest_distances_Å": {"its N to the face's W": 2.08, "its C to the face's W": 2.19}, "its_most_stretched_bond": "N–C, by 6%", "bader_charge_of_the_bound_molecule_e": -1.25, "binding_energy_eV": {"r²SCAN+rVV10": -3.34, "rev-vdW-DF2": -2.88, "optB88-vdW": -2.62, "spread": "0.72 eV (22%)"}, "vibrations": "calculated", "desorption": {"log10_prefactor_per_second_at_250_C": 18.5, "log10_rate_constant_per_second": {"r²SCAN+rVV10": [-21.6, -13.9, -8.7], "rev-vdW-DF2": [-16.1, -9.5, -5.0], "optB88-vdW": [-12.9, -6.9, -2.9], "spread": [8.7, 7.0]}}}, "fastest_reaction_by_r²SCAN+rVV10_at_250_C": {"equation": "pyridine → C₅H₄N* + H*, by C–H scission", "doubts": ["Some of these results are doubtful; see the notes after them."], "sort": "scission of one of its C–H bonds", "lengths_at_its_top_Å": {"C–H, parting": 1.65}, "bader_charge_of_the_gas's_atoms_at_its_end_e": -1.91, "barrier_eV": {"r²SCAN+rVV10": 0.79, "rev-vdW-DF2": 0.72, "optB88-vdW": 0.75, "spread": "0.07 eV (9%)"}, "top_eV": {"r²SCAN+rVV10": -2.56, "rev-vdW-DF2": -2.16, "optB88-vdW": -1.87, "spread": "0.69 eV (27%)"}, "reaction_energy_eV": {"r²SCAN+rVV10": -3.61, "rev-vdW-DF2": -3.11, "optB88-vdW": -2.83, "spread": "0.78 eV (22%)"}, "vibrations": "calculated", "log10_prefactor_per_second_at_250_C": 13.5, "notes_on_the_results": {"doubts": ["By r²SCAN+rVV10 at 250 °C its H could return within a second, so its rate holds only if that H is carried off."]}}, "log10_rate_of_the_fastest_reaction_per_site_per_second": {"r²SCAN+rVV10": [5.2, 5.4, 5.4], "rev-vdW-DF2": [5.4, 5.4, 5.4], "optB88-vdW": [5.3, 5.4, 5.4], "spread": [0.2, 0.0, 0.0]}}, "ZrO₂": {"cell": "1.33 nm², 126 atoms before the gas, 1×1 k-points and 540 eV", "doubts": ["Some of these results are doubtful; see the notes after them."], "whole_molecule": {"held_by": "1 bond between its N and the face's Zr", "shortest_distances_Å": {"its N to the face's Zr": 2.48}, "bader_charge_of_the_bound_molecule_e": 0.06, "binding_energy_eV": {"r²SCAN+rVV10": -1.25, "rev-vdW-DF2": -1.13, "optB88-vdW": -1.25, "HSE06-D3(BJ)": -1.36, "ωB97M-V": -1.25, "spread": "0.23 eV (18%)"}, "vibrations": "calculated", "desorption": {"log10_prefactor_per_second_at_250_C": 17.0, "log10_rate_constant_per_second": {"r²SCAN+rVV10": [3.6, 6.2, 7.9], "rev-vdW-DF2": [5.1, 7.4, 8.9], "optB88-vdW": [3.6, 6.2, 7.9], "HSE06-D3(BJ)": [2.2, 5.1, 7.0], "ωB97M-V": [3.6, 6.2, 7.9], "spread": [2.9, 2.3, 1.9]}}}, "reactions": "None was found, of the sorts that are searched.", "notes_on_the_results": {"doubts": ["The face has rearranged under the bound molecule, in that 1 of its Zr–O bonds parted. The binding includes that, and no barrier to it was searched for."]}}}, "inhibitor_layers": {"W(110)": {"form": "a layer of C₅H₄N from pyridine, held by N–W and C–W bonds (pyridine → C₅H₄N* + ½ H₂)", "molecules_in_the_cell": 7, "molecules_per_nm2": 4.7, "height_Å": 5.1, "bonds_to_the_face": {"N–W": {"for_each_molecule": 1.6, "mean_Å": 2.21}, "C–W": {"for_each_molecule": 2.1, "mean_Å": 2.31}}, "share_of_the_face_hidden_from_above": 0.95, "widest_opening_from_above_Å": 1.1, "widest_opening_with_one_missing_Å": 2.1, "energy_of_adding_the_first_eV": {"r²SCAN+rVV10": -2.52, "rev-vdW-DF2": -2.24, "optB88-vdW": -2.05, "spread": "0.47 eV (19%)"}, "loss_by_H₂O": {"equation": "C₅H₄N* + H₂O → pyridine + OH*", "doubts": ["Some of these results are doubtful; see the notes after them."], "reaction_energy_with_the_by_product_in_the_gas_eV": {"r²SCAN+rVV10": 0.37, "rev-vdW-DF2": 0.43, "optB88-vdW": 0.53, "spread": "0.16 eV (43%)"}, "vibrations": "calculated", "notes_on_the_results": {"doubts": ["Its path passes through a minimum at -1.53 eV in r²SCAN+rVV10, and its rate includes the wait there, with another state's vibrations standing in for that minimum's.", "The layer is crowded, in that its weakest molecule gains 1.6 eV less than a lone one in r²SCAN+rVV10. Any one molecule's loss can relieve that, so a fast loss may only thin the layer."]}}}, "ZrO₂": {"form": "a layer of whole pyridine molecules (pyridine → pyridine*)", "molecules_in_the_cell": 5, "molecules_per_nm2": 3.8, "height_Å": 4.9, "bonds_to_the_face": {"N–Zr": {"for_each_molecule": 1.0, "mean_Å": 2.5}}, "share_of_the_face_hidden_from_above": 0.78, "widest_opening_from_above_Å": 2.4, "widest_opening_with_one_missing_Å": 3.4, "face's_protons_left_in_the_cell": {"O–H": 6}, "energy_of_adding_the_first_eV": {"r²SCAN+rVV10": -1.19, "rev-vdW-DF2": -1.05, "optB88-vdW": -1.19, "HSE06-D3(BJ)": -1.26, "ωB97M-V": -1.26, "spread": "0.21 eV (18%)"}, "notes_on_the_results": {"doubts": ["By r²SCAN+rVV10 this form wouldn't be taken up in 100 s at 100 Pa and then stay for a second, between 100 and 300 °C, so the layer may not form."]}}}, "precursor_on_a_full_layer": {"W(110)": {"cell": "1.48 nm², with 154 atoms in the slab and its layer, 2×2 k-points and a cutoff of 510 eV", "whole_molecule": {"held_by": "no bond or hydrogen bond, going by distances", "shortest_distances_Å": {"its H to an inhibitor's H": 2.14}, "height_of_its_Hf_above_the_undisturbed_layer's_highest_heavy_atom_Å": 3.8, "bader_charge_of_the_bound_molecule_e": 0.01, "binding_energy_eV": {"r²SCAN+rVV10": -0.69, "rev-vdW-DF2": -0.58, "optB88-vdW": -0.85, "spread": "0.27 eV (39%)"}, "vibrations": "estimated", "desorption": {"log10_rate_constant_per_second": {"r²SCAN+rVV10": [12.2, "at once", "at once"], "rev-vdW-DF2": ["at once", "at once", "at once"], "optB88-vdW": [10.4, 12.0, "at once"]}}}, "fastest_reaction_by_r²SCAN+rVV10_at_250_C": {"equation": "Hf(NMe₂)₄ → C₈H₂₃HfN₄* + H*, by C–H scission", "doubts": ["Some of these results are doubtful; see the notes after them."], "sort": "scission of one of its C–H bonds", "lengths_at_its_top_Å": {"C–H, parting": 1.66}, "barrier_eV": {"r²SCAN+rVV10": 2.18, "rev-vdW-DF2": 2.34, "optB88-vdW": 2.39, "spread": "0.21 eV (10%)"}, "top_eV": {"r²SCAN+rVV10": 1.49, "rev-vdW-DF2": 1.77, "optB88-vdW": 1.54, "spread": "0.28 eV (19%)"}, "reaction_energy_eV": {"r²SCAN+rVV10": 0.72, "rev-vdW-DF2": 0.92, "optB88-vdW": 0.67, "spread": "0.25 eV (35%)"}, "vibrations": "estimated", "log10_prefactor_per_second_at_250_C": 9.1, "notes_on_the_results": {"doubts": ["By r²SCAN+rVV10 at 250 °C its H could return within a second, so its rate holds only if that H is carried off.", "The search moved inhibitors by up to 1.6 Å across the face, and the energies include that. No barrier to those moves was calculated, so the layer may block more than this shows."]}}, "log10_rate_of_the_fastest_reaction_per_site_per_second": {"r²SCAN+rVV10": [-22.7, -19.6, -17.4], "rev-vdW-DF2": [-26.0, -22.3, -19.6], "optB88-vdW": [-23.4, -20.1, -17.8], "spread": [3.3, 2.7, 2.2]}, "other_reactions": [{"equation": "Hf(NMe₂)₄ → Hf(NMe₂)₃* + NMe₂*", "doubts": ["Its way in between the inhibitors wasn't followed all the way from the gas, and may have a higher point.", "Some of these results are doubtful; see the notes after them."], "r²SCAN+rVV10": {"top_eV": 2.4, "reaction_energy_eV": 1.28}, "notes_on_the_results": {"doubts": ["Its saddle wasn't followed down to the reactants and the products.", "The search moved inhibitors by up to 2.4 Å across the face, and the energies include that. No barrier to those moves was calculated, so the layer may block more than this shows."]}}]}, "ZrO₂": "It wasn't calculated, since this layer isn't shown to stay at any of these temperatures, by any of the methods."}, "precursor_on_a_layer_with_one_molecule_missing": {"W(110)": {"cell": "1.48 nm², with 144 atoms in the slab and its layer, 2×2 k-points and a cutoff of 510 eV", "doubts": ["Some of these results are doubtful; see the notes after them."], "whole_molecule": {"held_by": "no bond or hydrogen bond, going by distances", "shortest_distances_Å": {"its H to an inhibitor's H": 2.19}, "height_of_its_Hf_above_the_undisturbed_layer's_highest_heavy_atom_Å": 2.6, "bader_charge_of_the_bound_molecule_e": 0.0, "binding_energy_eV": {"r²SCAN+rVV10": -0.77, "rev-vdW-DF2": -0.63, "optB88-vdW": -0.97, "spread": "0.34 eV (44%)"}, "vibrations": "estimated", "desorption": {"log10_prefactor_per_second_at_250_C": 19.1, "log10_rate_constant_per_second": {"r²SCAN+rVV10": [11.2, 12.7, "at once"], "rev-vdW-DF2": [12.9, "at once", "at once"], "optB88-vdW": [8.9, 10.9, 12.2], "spread": [4.0, null, null]}}}, "fastest_reaction_by_r²SCAN+rVV10_at_250_C": {"equation": "Hf(NMe₂)₄ → C₈H₂₃HfN₄* + H*, by C–H scission", "doubts": ["Some of these results are doubtful; see the notes after them."], "sort": "scission of one of its C–H bonds", "lengths_at_its_top_Å": {"C–H, parting": 1.66}, "vibrations": "estimated", "notes_on_the_results": {"doubts": ["By r²SCAN+rVV10 at 250 °C its H could return within a second, so its rate holds only if that H is carried off.", "The search moved inhibitors by up to 3.1 Å across the face, and the energies include that. No barrier to those moves was calculated, so the layer may block more than this shows."]}}, "other_reactions": [{"equation": "Hf(NMe₂)₄ → Hf(NMe₂)₃* + NMe₂*", "doubts": ["Some of these results are doubtful; see the notes after them."], "notes_on_the_results": {"doubts": ["The search took the layer to a lower form. Relaxed alone in r²SCAN+rVV10, it lies 0.18 eV lower for the reaction's top, and that energy counts from it. No barrier to the layer's change was calculated.", "The search moved inhibitors by up to 2.2 Å across the face, and the energies include that. No barrier to those moves was calculated, so the layer may block more than this shows."]}}], "notes_on_the_results": {"doubts": ["The search took the layer to a lower form. Relaxed alone in r²SCAN+rVV10, it lies 0.38 eV lower for the bound precursor, and that energy counts from it. No barrier to the layer's change was calculated."]}}, "ZrO₂": "It wasn't calculated, since this layer isn't shown to stay at any of these temperatures, by any of the methods."}, "comparison": {"about": "These are calculated steps on ideal slabs, and no forecast of whether or where a film grows, even where the methods agree. A rule that we built on such steps called 22 of 50 published cases of selective deposition rightly (44%), where always saying “no selectivity” gets 25. What follows comes from the same states as the rates above. The precursor's uptake is how often an empty site gains it for at least a second. Where the bound molecule stays that long, every collision is assumed to count, less any that a calculated saddle before that state turns back. Otherwise it's the collisions times the chance of its likeliest reaction that leaves its central atom there. It has a range where a product can fall back or carry that atom off, or where the whole molecule, if it ignored its neighbours, would fill most sites but leaves within a second, as the further step that uses that state up takes a second or no time. Where r²SCAN+rVV10 has a by-product leave within that second, its calculated exit is the further step, and gives no range. By our own criterion the inhibitor stays where a lone molecule takes the layer's form within 100 s at 100 Pa, and then can't return to the gas within a second. A form that loses an H to a metal, or an acidic one to a bare metallic nitride's N or a metal's adsorbed O (whose hop to the metal is assumed), stays instead unless it's over 0.2 eV uphill in free energy, with that H adsorbed or gone as H₂ at 0.1 Pa, and always where we lack the H's energy. The layer is then taken to be complete, unless heat removes one of its molecules, or takes one over the top of a scission on a metal (other than a β hydrogen's), within a second, which may only thin it, and the precursor then has no rate. Nor has it where a form that wouldn't last crosses such a top, or loses one of two fragments other than H, sooner than it returns to the gas. Otherwise, where no form stays the surface is taken to be clean, though a few molecules may still break there, and where only another form does, whose layer wasn't calculated, the precursor has no rate. A layer is full by our own cut-off on what a further molecule gains, and a missing molecule's site is as it was before the inhibitor came. Further bonds, cross-links and reactions of a molecule's leftover ligands are left out, and only a few sorts of loss were searched. A form that has given off a by-product is assumed not to return, though on a hydroxylated oxide it might, by taking a neighbouring OH's proton.", "the_inhibitor's_fate": {"W(110)": {"note": "These leave out its decomposition, which has no calculated rate.", "r²SCAN+rVV10": ["stays unless it decomposes", "stays unless it decomposes", "stays unless it decomposes"], "rev-vdW-DF2": ["stays unless it decomposes", "stays unless it decomposes", "stays unless it decomposes"], "optB88-vdW": ["stays unless it decomposes", "stays unless it decomposes", "stays unless it decomposes"]}, "ZrO₂": {"r²SCAN+rVV10": ["doesn't stay", "doesn't stay", "doesn't stay"], "rev-vdW-DF2": ["doesn't stay", "doesn't stay", "doesn't stay"], "optB88-vdW": ["doesn't stay", "doesn't stay", "doesn't stay"], "HSE06-D3(BJ)": ["doesn't stay", "doesn't stay", "doesn't stay"], "ωB97M-V": ["doesn't stay", "doesn't stay", "doesn't stay"]}}, "log10_of_the_precursor's_uptake_on_W(110)_over_that_on_ZrO₂": {"without the inhibitor": {"r²SCAN+rVV10": [0.0, 0.0, 0.0], "rev-vdW-DF2": [0.0, 0.0, 0.0], "optB88-vdW": [0.0, 0.0, 0.0], "spread": [0.0, 0.0, 0.0]}}, "at_250_C": {"the inhibitor": "By r²SCAN+rVV10, on W(110) the inhibitor stays unless it decomposes, and on ZrO₂ it doesn't stay. On W(110) H₂O removes a better-held molecule of the layer in about 10^1 s (C₅H₄N* + H₂O → pyridine + OH*, +0.4 eV), which may only thin it, as it's crowded. What that leaves can differ from the calculated gap. On W(110) no rate is given for the layer's loss by heat.", "without the inhibitor": "By r²SCAN+rVV10, on W(110) the precursor binds by 4.0 eV and stays, and is assumed to be taken up at every collision, which is an upper limit, as any barrier on its way in is left out. On ZrO₂ the precursor binds by 3.0 eV and stays, and is assumed to be taken up at every collision, which is an upper limit, as any barrier on its way in is left out. On ZrO₂ the face has to rearrange to reach its bound state. Its calculated uptake is within tenfold on the two by all 3 methods. It's over 1 s⁻¹ on both by all 3 methods."}}}